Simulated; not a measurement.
{"formula": "Mg3Hf2ZrN6", "space_group": "C2/m", "property": "band gap", "method": {"name": "HSE06, without phonons or spin–orbit coupling, but for the values that name the coupling", "program": "dft", "known_error": "In our tests on 150 semiconductors to which it gave 1 to 4 eV, HSE06 missed the measured gap by 0.3 eV on average, and was up to about 1 eV too narrow in ionic ones."}, "notes": ["The change that spin–orbit coupling makes to the gap is from HSE06 made self-consistent with it.", "Coordinates of k are in the reciprocal axes of the conventional cell."], "structure": {"cell": {"a": 5.529, "b": 9.576, "c": 5.443, "beta": 109.79}, "sites": [["Mg", "2a", 0, 0, 0], ["Mg", "4g", 0, 0.333, 0], ["Hf", "4h", 0, 0.1667, 0.5], ["Zr", "2d", 0, 0.5, 0.5], ["N", "4i", 0.2437, 0, 0.7377], ["N", "8j", 0.2468, 0.3322, 0.7372]], "relaxed_in": "r²SCAN", "starting_structure": "a calculated one from the Alexandria database"}, "values": {"band_gap_eV": 2.12, "gap_type": "indirect", "valence_top_at": "Γ", "conduction_bottom_at": "zone-boundary point k = (0.5, 0.5, −0.5)", "least_direct_gap_eV": 2.73, "least_direct_gap_at": "zone-boundary point k = (0.5, 0.5, −0.5)", "band_gap_with_spin_orbit_eV": 2.09, "least_direct_gap_with_spin_orbit_eV": 2.74}, "ground_state": {"method": "r²SCAN", "program": "dft", "energy_above_hull_meV_per_atom": 13, "band_gap_eV": 1.52, "band_gap_with_spin_orbit_eV": 1.5, "magnetic_order": "none"}, "run_times": {"this_property": ["HSE06 single point with band energies, 2 runs (12 atoms): 14 s (3×3×3 k-mesh, bands at 1 k-point) and 21 s (80 k-points, bands at 4 k-points) on 16 vCPUs (AMD EPYC).", "HSE06+SOC single point with band energies (12 atoms, 3×3×3 k-mesh, bands at 1 k-point): 68 s on 16 vCPUs (AMD EPYC).", "Together these used 27 vCPU-minutes."]}}